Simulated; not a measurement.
{"formula": "Ca2MgGa4Al3", "space_group": "P-4m2", "property": "electric field gradients and quadrupole couplings", "method": {"name": "r²SCAN", "program": "dft", "known_error": "In our tests on 74 crystals, 83 quadrupole couplings of various elements lay typically 10% from the measured ones, and within 25% four times in five, though small ones can be far off."}, "notes": ["The gradients are for atoms at rest. Vzz is the tensor's principal value of largest size. A coupling is the size of eQVzz/h, for the isotope's tabulated quadrupole moment Q (Stone, IAEA, INDC(NDS)-0833, 2021). A site's number counts its element's sites in the structure's order."], "caution": "Some of these results are doubtful; see the notes after them.", "values": {"sites": {"Ca": {"Vzz_1e21_V_per_m2": 0.91, "asymmetry": 0.7, "isotope": "43Ca", "quadrupole_coupling_size_MHz": 0.893, "highest_NQR_line_MHz": 0.181}, "Mg": {"Vzz_1e21_V_per_m2": -0.83, "asymmetry": 0.0, "isotope": "25Mg", "quadrupole_coupling_size_MHz": 3.98, "highest_NQR_line_MHz": 1.2}, "Ga1": {"Vzz_1e21_V_per_m2": -6.38, "asymmetry": 0.0, "isotope": "69Ga", "quadrupole_coupling_size_MHz": 26.4, "highest_NQR_line_MHz": 13.2}, "Ga2": {"Vzz_1e21_V_per_m2": -7.29, "asymmetry": 0.0, "isotope": "69Ga", "quadrupole_coupling_size_MHz": 30.1, "highest_NQR_line_MHz": 15.1}, "Ga3": {"Vzz_1e21_V_per_m2": -2.81, "asymmetry": 0.73, "isotope": "69Ga", "quadrupole_coupling_size_MHz": 11.6, "highest_NQR_line_MHz": 6.31}, "Al1": {"Vzz_1e21_V_per_m2": -0.2, "asymmetry": 0.0, "Vzz_axis": "along c", "isotope": "27Al", "quadrupole_coupling_size_MHz": 0.699, "highest_NQR_line_MHz": 0.21}, "Al2": {"Vzz_1e21_V_per_m2": -1.12, "asymmetry": 0.14, "Vzz_axis": "along c (towards a neighbouring Ga)", "isotope": "27Al", "quadrupole_coupling_size_MHz": 3.96, "highest_NQR_line_MHz": 1.18}}}, "structure": {"cell": {"a": 4.318, "c": 11.052}, "sites": [["Ca", "2g", 0, 0.5, 0.2599], ["Mg", "1a", 0, 0, 0], ["Ga", "1c", 0.5, 0.5, 0.5], ["Ga", "1d", 0, 0, 0.5], ["Ga", "2g", 0, 0.5, 0.8572], ["Al", "1b", 0.5, 0.5, 0], ["Al", "2g", 0, 0.5, 0.6329]], "relaxed_in": "r²SCAN", "starting_structure": "a calculated one from the Alexandria database"}, "ground_state": {"method": "r²SCAN", "program": "dft", "energy_above_hull_meV_per_atom": 35, "magnetic_order": "none"}, "notes_on_the_results": {"notes": ["At Al1, a coarser mesh of k-points changes the gradient by 6%.", "By Löwdin's projections, Al1's p orbital along the axis of Vzz holds 0.76 electrons, and the two across it 0.79 each on average; Al2's p orbital along the axis of Vzz holds 0.74 electrons, and the two across it 0.73 each on average. These counts move charge from anions to cations, so they compare only between sites with like neighbours, and to about 0.03 electron. In our tests an imbalance of under 0.2 electron followed the gradient poorly.", "At Ca, Mg, Ga1, Ga2 and Ga3, a coarser mesh of k-points may change the gradient by up to a quarter, or by 0.04 × 10²¹ V/m² where it is small."]}, "run_times": {"this_property": ["r²SCAN single point with electric field gradients, 2 runs (10 atoms): 11 s (968 k-points) and 18 s (1,960 k-points) on 16 vCPUs (AMD EPYC).", "r²SCAN single point (10 atoms, 432 k-points): 27 s on 4 vCPUs (AMD EPYC).", "Together these used 9.5 vCPU-minutes."]}}